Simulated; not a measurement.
{"formula": "Bi3ScS6", "space_group": "R-3", "property": "electric field gradients and quadrupole couplings", "method": {"name": "r²SCAN+rVV10", "program": "dft", "known_error": "In our tests on 74 crystals, 83 quadrupole couplings of various elements lay typically 10% from the measured ones, and within 25% four times in five, though small ones can be far off."}, "notes": ["The gradients are for atoms at rest. Vzz is the tensor's principal value of largest size. A coupling is the size of eQVzz/h, for the isotope's tabulated quadrupole moment Q (Stone, IAEA, INDC(NDS)-0833, 2021, and for Bi arXiv:2503.19488). A site's number counts its element's sites in the structure's order. The gradients are calculated with harder PAW data than usual, which can change the gradients at elements other than Bi by about a tenth.", "Spin–orbit coupling is left out, which can move the gradients at and beside Bi. In our tests it moved some heavy elements' by next to nothing, and Bi's in Bi₂Se₃ by over half.", "The remaining notes are on the crystal's structure and ground state.", "Without spin–orbit coupling, the gap in r²SCAN+rVV10 of a compound of Pb, Bi or Po can be far wider than the real one, as it is in PbTe and Bi₂Te₃.", "With spin–orbit coupling a gap in r²SCAN+rVV10 is usually too narrow, so it needn't be nearer the real one than the gap without."], "values": {"sites": {"Bi": {"Vzz_1e21_V_per_m2": 9.77, "asymmetry": 0.4, "Vzz_axis": "at 87° to its shortest bond (to S)", "isotope": "209Bi", "quadrupole_coupling_size_MHz": 99.6, "highest_NQR_line_MHz": 16.4}, "Sc1": {"Vzz_1e21_V_per_m2": -0.48, "asymmetry": 0.0, "isotope": "45Sc", "quadrupole_coupling_size_MHz": 2.53, "highest_NQR_line_MHz": 0.543}, "Sc2": {"Vzz_1e21_V_per_m2": 0.98, "asymmetry": 0.0, "isotope": "45Sc", "quadrupole_coupling_size_MHz": 5.24, "highest_NQR_line_MHz": 1.12}, "S1": {"Vzz_1e21_V_per_m2": 5.48, "asymmetry": 0.66, "isotope": "33S", "quadrupole_coupling_size_MHz": 9.19, "highest_NQR_line_MHz": 4.91}, "S2": {"Vzz_1e21_V_per_m2": 6.74, "asymmetry": 0.5, "isotope": "33S", "quadrupole_coupling_size_MHz": 11.3, "highest_NQR_line_MHz": 5.89}}}, "structure": {"cell": {"a": 11.745, "c": 13.079}, "sites": [["Bi", "18f", 0.0562, 0.2656, 0.1986], ["Sc", "3a", 0, 0, 0], ["Sc", "3b", 0, 0, 0.5], ["S", "18f", 0.0298, 0.1985, 0.3957], ["S", "18f", 0.0323, 0.1896, 0.8828]], "relaxed_in": "r²SCAN+rVV10", "starting_structure": "a calculated one from the Alexandria database"}, "ground_state": {"method": "r²SCAN+rVV10", "program": "dft", "energy_above_hull_meV_per_atom": 62, "magnetic_order": "none"}, "notes_on_the_results": {"notes": ["By Löwdin's projections, Bi's p orbital along the axis of Vzz holds 0.69 electrons, and the two across it 0.71 each on average. These counts move charge from anions to cations, so they compare only between sites with like neighbours, and to about 0.03 electron. In our tests an imbalance of under 0.2 electron followed the gradient poorly."]}, "run_times": {"this_property": ["r²SCAN+rVV10 single point with electric field gradients (20 atoms, 81 k-points, 800 eV cutoff): 20 s on 16 vCPUs (AMD EPYC).", "r²SCAN+rVV10 single point (20 atoms, 81 k-points): 13 s on 16 vCPUs (AMD EPYC).", "Together these used 8.8 vCPU-minutes."]}}